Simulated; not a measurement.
{"formula": "CdInPSe", "space_group": "R3m", "property": "second-order optical susceptibility", "method": {"name": "r²SCAN perturbation theory to third order, for the electrons at low frequency with the ions held, on the structure from r²SCAN+rVV10", "program": "The DFT code, with our own scripts for the figures over directions", "known_error": "In our tests on CdTe, ZnGeP₂, GaAs and ZnO, whose gaps in r²SCAN are under 1.5 eV, the largest entries were 1.2, 1.2, 1.35 and 3.2 times those measured with infrared light (ZnO's by Zu et al., arXiv:2304.14532), and a smaller entry was far rougher."}, "notes": ["The response has local fields but no excitons, and keeps r²SCAN's own gap, which is about 1.0 eV on its k-mesh, though a mesh can miss the band edges.", "d is half of χ⁽²⁾, in Voigt's notation with x along a and z along c. Symmetry, and Kleinman's at low frequency, gives the entries that aren't listed, and all change sign in the inverted crystal.", "A powder's d is Kurtz and Perry's root mean square over orientations, which ignores phase matching. The largest d is a size, without its sign."], "caution": "The crystal's structure or ground state is in some doubt; see the notes after the results.", "values": {"powder_d_pm_per_V": 49.3, "largest_d_with_pump_and_harmonic_polarised_alike_pm_per_V": 72.1, "light_polarised_for_that_d": "along c", "d_pm_per_V": {"d33": 72.1, "d22": -48.0, "d31": -31.6}, "refractive_indices_for_light_polarised": {"across c": 2.866, "along c": 2.842}, "miller_ratio_pm_per_V": 0.134}, "structure": {"cell": {"a": 4.211, "c": 20.953}, "sites": [["Cd", "3a", 0, 0, 0], ["In", "3a", 0, 0, 0.4903], ["P", "3a", 0, 0, 0.1207], ["Se", "3a", 0, 0, 0.6165]], "relaxed_in": "r²SCAN+rVV10", "starting_structure": "a calculated one, made by putting other elements into a structure from the Materials Project or the Crystallography Open Database and relaxing it with the learned potential PET-OMat"}, "ground_state": {"method": "r²SCAN+rVV10", "program": "dft", "energy_above_hull_meV_per_atom": 18, "magnetic_order": "none"}, "notes_on_the_results": {"notes": ["Miller's ratio is the powder's d over the cube of the mean linear susceptibility. The run bounds its own numerical error at 0.08 pm/V in an entry of d.", "The remaining notes are on the crystal's structure and ground state.", "At its size, the gap in r²SCAN+rVV10 is typically 20 to 40% too narrow, by our tests, and can be under half the real one."]}, "run_times": {"this_property": ["r²SCAN DFPT Raman tensors and χ⁽²⁾ with their ground state (4 atoms, 6×6×6 k-mesh, 10×10×10 k-mesh for the density and further k-points of its own for the field's response): 2.1 min on 16 vCPUs (AMD EPYC)."]}}